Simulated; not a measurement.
{"material": "Ge/AlAs₀.₂₅P₀.₄₃₇₅Sb₀.₃₁₂₅ on Ge(110)", "family": "junctions between semiconductors of different families", "design": {"substrate": "Ge", "face": "110", "first": "Ge", "second": "AlAs0.25P0.4375Sb0.3125"}, "junction": "Ge/AlAs₀.₂₅P₀.₄₃₇₅Sb₀.₃₁₂₅ on Ge(110)", "substrate": "Ge", "face": "110", "method": "VASP. Each layer is strained to the substrate's lattice and relaxed in r²SCAN+rVV10. Its band edges are HSE06's, plus the shift that spin–orbit coupling gives the valence edge in r²SCAN. A superlattice of the two, relaxed in r²SCAN, lines them up. An alloy's conduction edge is the centre of its lowest unfolded valley. Its valence edge comes from the centre of its cell's three top levels, split again by the standard three-band formula, with its parents' calculated splitting under this strain and the cell's own strength of spin–orbit coupling.", "check_against_measurements": {"summary": "Against 14 measured junctions between families, the barrier for holes missed by 0.38 eV on average and by up to 0.75. Ten have germanium or its tin alloy as one side, six of them from one laboratory, and all ten steps came out too large in size. Only two join a III–V to a II–VI, and both came out about 0.2 eV too small. The other two, with silicon and copper chloride, came out 0.6 eV too small, and silicon-rich layers were left out of these rules after that was seen. Ten were measured on (001), where the offset depends on the interface's make-up, and all were calculated on (110). Barriers for electrons missed by 0.34 on average, their changes were no better than predicting none, and the gaps weren't scored.", "properties": {"barrier for holes": {"bar": "missed, with values 0.38 eV off on average against a bar of 0.34, though its error in a change is 0.17 where predicting no change has 0.49", "least_change_taken_as_resolved": "0.65 eV"}}, "failed": {"barrier for electrons": "an error in a change of 0.34 eV, against a bar of 0.17 and 0.33 for predicting no change"}}, "limits": "The atoms are at rest and the interfaces abrupt. Each layer is taken as coherent and uniform, whether or not it could be grown so. This method's gaps are mostly too small, by up to about 0.3 eV in cubic III–V compounds, 0.5 in cubic II–VI ones and 0.9 in ZnO, so it can close a narrow gap that is really open. Real interfaces between families mix and dope each other, which is left out. Against the centre of the top levels in cells of 256 atoms, in r²SCAN without spin–orbit coupling, an alloy's valence edge was mostly within 0.04 eV, but up to 0.12 too low in alloys of very unlike anions, whose highest, partly localised level lay up to 0.18 above it. The small cell also mixes the valleys, so the conduction edge can lie 0.3 eV above the cell's lowest level, and is then uncertain by about 0.1.", "definition": "A barrier is the step in energy that a carrier meets in passing from the first layer into the second, as the mean of the superlattice's two interfaces. For electrons it is the second layer's conduction edge less the first's, and for holes the first layer's valence edge less the second's.", "barriers_eV": {"HSE06": {"electrons": -0.165, "holes": 0.782}, "HSE06 with spin–orbit coupling": {"electrons": -0.165, "holes": 0.78}}, "alignment_as_calculated": "of type II, with electrons in the second layer and holes in the first, whose edges lie 0.55 eV apart (within the method's error of touching), though its smaller barrier is near enough to zero for the method's error to change the type", "first_layer": {"material": "Ge", "cell": "four atoms", "unstrained_a_by_Vegards_law_A": 5.65, "mean_strain_in_plane_percent": 0.0, "strain_along_growth_axis_percent": -0.0, "mean_tensile_stress_in_plane_GPa": -0.1, "mean_bond_lengths_A": {"Ge–Ge": 2.447}, "band_gap_eV": {"HSE06": 0.812, "HSE06 with spin–orbit coupling": 0.716}, "HSE06_valleys_above_conduction_edge_eV": {"L": [-0.0, -0.0, 0.0, 0.0], "Γ": [0.09], "Δ": [0.24, 0.24, 0.24], "X": [0.44, 0.44, 0.44]}, "r2SCAN_splitting_of_top_two_valence_bands_eV": 0.0, "structure_before_relaxing": {"cell_A": [[3.995, 0.0, 0.0], [0.0, 5.65, 0.0], [0.0, 0.0, 3.995]], "symbols": ["Ge", "Ge", "Ge", "Ge"], "positions_A": [[0.0, 0.0, 0.999], [0.0, 1.412, 2.996], [1.998, 2.825, 2.996], [1.998, 4.238, 0.999]]}, "structure_after_relaxing": {"cell_A": [[3.995, 0.0, 0.0], [0.0, 5.65, 0.0], [0.0, 0.0, 3.995]], "symbols": ["Ge", "Ge", "Ge", "Ge"], "positions_A": [[0.0, 0.0, 0.999], [0.0, 1.412, 2.996], [1.998, 2.825, 2.996], [1.998, 4.238, 0.999]]}}, "second_layer": {"material": "AlAs0.25P0.4375Sb0.3125", "cell": "one special quasirandom structure of 32 atoms", "unstrained_a_by_Vegards_law_A": 5.733, "mean_strain_in_plane_percent": -1.45, "strain_along_growth_axis_percent": 0.84, "mean_tensile_stress_in_plane_GPa": -2.1, "mean_bond_lengths_A": {"Al–As": 2.459, "Al–P": 2.384, "Al–Sb": 2.599}, "band_gap_eV": {"HSE06": 1.428, "HSE06 with spin–orbit coupling": 1.331}, "HSE06_valleys_above_conduction_edge_eV": {"X": [0.13, 0.12, 0.0], "Δ": [0.26, 0.27, 0.12], "L": [1.08, 1.07, 0.8, 0.85], "Γ": [1.25]}, "splitting_of_top_two_valence_bands_from_its_parents_under_this_strain_eV": 0.111, "small_cells_own_highest_level_above_the_valence_edge_eV": 0.098, "structure_before_relaxing": {"cell_A": [[7.99, 0.0, 0.0], [0.0, 11.3, 0.0], [0.0, 0.0, 8.179]], "symbols": ["Al", "P", "Al", "As", "Al", "P", "Al", "Sb", "Al", "Sb", "Al", "As", "Al", "P", "Al", "As", "Al", "As", "Al", "P", "Al", "P", "Al", "P", "Al", "Sb", "Al", "P", "Al", "Sb", "Al", "Sb"], "positions_A": [[0.0, 0.0, 1.022], [0.0, 1.412, 3.067], [1.998, 2.825, 3.067], [1.998, 4.238, 1.022], [0.0, 0.0, 5.112], [0.0, 1.412, 7.157], [1.998, 2.825, 7.157], [1.998, 4.238, 5.112], [0.0, 5.65, 1.022], [0.0, 7.062, 3.067], [1.998, 8.475, 3.067], [1.998, 9.888, 1.022], [0.0, 5.65, 5.112], [0.0, 7.062, 7.157], [1.998, 8.475, 7.157], [1.998, 9.888, 5.112], [3.995, 0.0, 1.022], [3.995, 1.412, 3.067], [5.993, 2.825, 3.067], [5.993, 4.238, 1.022], [3.995, 0.0, 5.112], [3.995, 1.412, 7.157], [5.993, 2.825, 7.157], [5.993, 4.238, 5.112], [3.995, 5.65, 1.022], [3.995, 7.062, 3.067], [5.993, 8.475, 3.067], [5.993, 9.888, 1.022], [3.995, 5.65, 5.112], [3.995, 7.062, 7.157], [5.993, 8.475, 7.157], [5.993, 9.888, 5.112]]}, "structure_after_relaxing": {"cell_A": [[7.99, 0.0, 0.0], [0.0, 11.3, 0.0], [0.0, 0.0, 8.176]], "symbols": ["Al", "P", "Al", "As", "Al", "P", "Al", "Sb", "Al", "Sb", "Al", "As", "Al", "P", "Al", "As", "Al", "As", "Al", "P", "Al", "P", "Al", "P", "Al", "Sb", "Al", "P", "Al", "Sb", "Al", "Sb"], "positions_A": [[-0.047, 0.095, 1.012], [-0.026, 1.408, 3.024], [1.933, 2.71, 2.948], [1.956, 4.122, 0.986], [0.065, 0.222, 5.11], [-0.022, 1.414, 7.188], [1.994, 2.647, 7.258], [1.973, 4.142, 5.13], [-0.04, 5.538, 0.892], [-0.017, 7.032, 3.041], [1.987, 8.676, 3.073], [1.97, 9.988, 0.989], [-0.152, 5.66, 5.273], [-0.022, 7.04, 7.214], [1.847, 8.527, 7.164], [1.958, 9.994, 5.155], [4.046, 0.032, 0.955], [4.019, 1.414, 3.03], [6.06, 2.836, 3.059], [6.032, 4.106, 0.995], [3.909, 0.159, 5.18], [4.021, 1.422, 7.196], [6.003, 2.777, 7.165], [6.052, 4.097, 5.143], [4.033, 5.387, 1.013], [4.006, 7.04, 3.017], [5.996, 8.669, 2.875], [6.024, 10.018, 0.964], [4.18, 5.515, 5.11], [4.003, 7.043, 7.195], [6.133, 8.515, 7.32], [6.01, 9.954, 5.137]]}}, "superlattice_before_relaxing": {"cell_A": [[7.99, 0.0, 0.0], [0.0, 11.3, 0.0], [0.0, 0.0, 32.332]], "symbols": ["Ge", "Ge", "Ge", "Ge", "Ge", "Ge", "Ge", "Ge", "Ge", "Ge", "Ge", "Ge", "Ge", "Ge", "Ge", "Ge", "Ge", "Ge", "Ge", "Ge", "Ge", "Ge", "Ge", "Ge", "Ge", "Ge", "Ge", "Ge", "Ge", "Ge", "Ge", "Ge", "Ge", "Ge", "Ge", "Ge", "Ge", "Ge", "Ge", "Ge", "Ge", "Ge", "Ge", "Ge", "Ge", "Ge", "Ge", "Ge", "Ge", "Ge", "Ge", "Ge", "Ge", "Ge", "Ge", "Ge", "Ge", "Ge", "Ge", "Ge", "Ge", "Ge", "Ge", "Ge", "Al", "P", "Al", "As", "Al", "P", "Al", "Sb", "Al", "Sb", "Al", "As", "Al", "P", "Al", "As", "Al", "As", "Al", "P", "Al", "P", "Al", "P", "Al", "Sb", "Al", "P", "Al", "Sb", "Al", "Sb", "Al", "P", "Al", "As", "Al", "P", "Al", "Sb", "Al", "Sb", "Al", "As", "Al", "P", "Al", "As", "Al", "As", "Al", "P", "Al", "P", "Al", "P", "Al", "Sb", "Al", "P", "Al", "Sb", "Al", "Sb"], "positions_A": [[7.99, 0.0, 0.999], [7.99, 1.412, 2.996], [1.998, 2.825, 2.996], [1.998, 4.238, 0.999], [7.99, 0.0, 4.994], [7.99, 1.412, 6.992], [1.998, 2.825, 6.992], [1.998, 4.238, 4.994], [7.99, 0.0, 8.989], [7.99, 1.412, 10.987], [1.998, 2.825, 10.987], [1.998, 4.238, 8.989], [7.99, 0.0, 12.984], [7.99, 1.412, 14.982], [1.998, 2.825, 14.982], [1.998, 4.238, 12.984], [7.99, 5.65, 0.999], [7.99, 7.062, 2.996], [1.998, 8.475, 2.996], [1.998, 9.888, 0.999], [7.99, 5.65, 4.994], [7.99, 7.062, 6.992], [1.998, 8.475, 6.992], [1.998, 9.888, 4.994], [7.99, 5.65, 8.989], [7.99, 7.062, 10.987], [1.998, 8.475, 10.987], [1.998, 9.888, 8.989], [7.99, 5.65, 12.984], [7.99, 7.062, 14.982], [1.998, 8.475, 14.982], [1.998, 9.888, 12.984], [3.995, 0.0, 0.999], [3.995, 1.412, 2.996], [5.993, 2.825, 2.996], [5.993, 4.238, 0.999], [3.995, 0.0, 4.994], [3.995, 1.412, 6.992], [5.993, 2.825, 6.992], [5.993, 4.238, 4.994], [3.995, 0.0, 8.989], [3.995, 1.412, 10.987], [5.993, 2.825, 10.987], [5.993, 4.238, 8.989], [3.995, 0.0, 12.984], [3.995, 1.412, 14.982], [5.993, 2.825, 14.982], [5.993, 4.238, 12.984], [3.995, 5.65, 0.999], [3.995, 7.062, 2.996], [5.993, 8.475, 2.996], [5.993, 9.888, 0.999], [3.995, 5.65, 4.994], [3.995, 7.062, 6.992], [5.993, 8.475, 6.992], [5.993, 9.888, 4.994], [3.995, 5.65, 8.989], [3.995, 7.062, 10.987], [5.993, 8.475, 10.987], [5.993, 9.888, 8.989], [3.995, 5.65, 12.984], [3.995, 7.062, 14.982], [5.993, 8.475, 14.982], [5.993, 9.888, 12.984], [7.943, 0.095, 16.992], [7.964, 1.408, 19.004], [1.933, 2.71, 18.928], [1.956, 4.122, 16.966], [0.065, 0.222, 21.091], [7.968, 1.414, 23.169], [1.994, 2.647, 23.238], [1.973, 4.142, 21.11], [7.951, 5.538, 16.873], [7.973, 7.032, 19.022], [1.987, 8.676, 19.054], [1.97, 9.988, 16.97], [7.838, 5.66, 21.254], [7.968, 7.04, 23.195], [1.847, 8.527, 23.145], [1.958, 9.994, 21.136], [4.046, 0.032, 16.935], [4.019, 1.414, 19.011], [6.06, 2.836, 19.039], [6.032, 4.106, 16.975], [3.909, 0.159, 21.16], [4.021, 1.422, 23.176], [6.003, 2.777, 23.146], [6.052, 4.097, 21.124], [4.033, 5.387, 16.993], [4.006, 7.04, 18.997], [5.996, 8.669, 18.856], [6.024, 10.018, 16.945], [4.18, 5.515, 21.091], [4.003, 7.043, 23.176], [6.133, 8.515, 23.3], [6.01, 9.954, 21.118], [7.943, 0.095, 25.168], [7.964, 1.408, 27.18], [1.933, 2.71, 27.104], [1.956, 4.122, 25.142], [0.065, 0.222, 29.267], [7.968, 1.414, 31.345], [1.994, 2.647, 31.414], [1.973, 4.142, 29.286], [7.951, 5.538, 25.049], [7.973, 7.032, 27.197], [1.987, 8.676, 27.229], [1.97, 9.988, 25.145], [7.838, 5.66, 29.429], [7.968, 7.04, 31.371], [1.847, 8.527, 31.321], [1.958, 9.994, 29.312], [4.046, 0.032, 25.111], [4.019, 1.414, 27.186], [6.06, 2.836, 27.215], [6.032, 4.106, 25.151], [3.909, 0.159, 29.336], [4.021, 1.422, 31.352], [6.003, 2.777, 31.321], [6.052, 4.097, 29.299], [4.033, 5.387, 25.169], [4.006, 7.04, 27.173], [5.996, 8.669, 27.031], [6.024, 10.018, 25.12], [4.18, 5.515, 29.266], [4.003, 7.043, 31.351], [6.133, 8.515, 31.476], [6.01, 9.954, 29.294]]}, "superlattice_after_relaxing": {"cell_A": [[7.99, 0.0, 0.0], [0.0, 11.3, 0.0], [0.0, 0.0, 32.332]], "symbols": ["Ge", "Ge", "Ge", "Ge", "Ge", "Ge", "Ge", "Ge", "Ge", "Ge", "Ge", "Ge", "Ge", "Ge", "Ge", "Ge", "Ge", "Ge", "Ge", "Ge", "Ge", "Ge", "Ge", "Ge", "Ge", "Ge", "Ge", "Ge", "Ge", "Ge", "Ge", "Ge", "Ge", "Ge", "Ge", "Ge", "Ge", "Ge", "Ge", "Ge", "Ge", "Ge", "Ge", "Ge", "Ge", "Ge", "Ge", "Ge", "Ge", "Ge", "Ge", "Ge", "Ge", "Ge", "Ge", "Ge", "Ge", "Ge", "Ge", "Ge", "Ge", "Ge", "Ge", "Ge", "Al", "P", "Al", "As", "Al", "P", "Al", "Sb", "Al", "Sb", "Al", "As", "Al", "P", "Al", "As", "Al", "As", "Al", "P", "Al", "P", "Al", "P", "Al", "Sb", "Al", "P", "Al", "Sb", "Al", "Sb", "Al", "P", "Al", "As", "Al", "P", "Al", "Sb", "Al", "Sb", "Al", "As", "Al", "P", "Al", "As", "Al", "As", "Al", "P", "Al", "P", "Al", "P", "Al", "Sb", "Al", "P", "Al", "Sb", "Al", "Sb"], "positions_A": [[7.985, 0.078, 1.005], [7.991, 1.505, 3.001], [1.987, 2.91, 3.051], [1.979, 4.227, 1.018], [7.986, 0.066, 4.983], [7.989, 1.495, 6.98], [1.995, 2.909, 7.01], [2.002, 4.328, 5.029], [7.989, 0.097, 8.993], [7.994, 1.494, 11.004], [1.997, 2.916, 11.006], [1.995, 4.316, 9.004], [7.985, 0.076, 13.002], [7.982, 1.426, 15.034], [1.997, 2.8, 14.881], [2.0, 4.348, 12.989], [7.994, 5.679, 1.014], [7.99, 7.164, 2.97], [1.997, 8.584, 2.962], [1.965, 9.93, 0.903], [7.99, 5.737, 4.971], [7.988, 7.148, 6.978], [1.998, 8.563, 7.002], [2.001, 9.965, 4.989], [7.991, 5.732, 8.977], [7.993, 7.148, 10.97], [1.998, 8.566, 11.011], [1.996, 9.982, 9.005], [7.99, 5.768, 12.982], [7.975, 7.082, 15.045], [1.998, 8.485, 15.014], [2.0, 9.963, 13.036], [4.0, 0.02, 0.958], [3.992, 1.497, 2.947], [6.001, 2.912, 2.984], [6.006, 4.232, 0.924], [3.996, 0.084, 4.962], [3.995, 1.499, 6.971], [5.993, 2.913, 6.995], [5.986, 4.326, 4.99], [3.996, 0.094, 8.982], [3.992, 1.496, 10.993], [5.994, 2.91, 11.032], [5.994, 4.314, 9.012], [4.002, 0.082, 12.994], [4.006, 1.428, 15.03], [5.996, 2.85, 14.987], [5.992, 4.351, 13.029], [3.988, 5.585, 1.159], [3.992, 7.155, 3.02], [5.991, 8.576, 3.015], [6.023, 9.938, 0.989], [3.993, 5.75, 5.017], [3.996, 7.15, 7.012], [5.991, 8.562, 7.02], [5.987, 9.963, 5.02], [3.994, 5.726, 8.993], [3.993, 7.15, 10.97], [5.993, 8.554, 10.997], [5.994, 9.982, 9.01], [3.997, 5.773, 12.973], [4.014, 7.08, 15.031], [5.996, 8.531, 14.977], [5.992, 9.967, 12.992], [7.943, -0.0, 17.046], [7.966, 1.341, 19.029], [1.945, 2.636, 18.882], [1.993, 4.111, 16.929], [0.067, 0.157, 21.109], [7.967, 1.342, 23.178], [1.995, 2.575, 23.218], [1.967, 4.062, 21.078], [7.942, 5.47, 16.908], [7.972, 6.946, 19.066], [1.991, 8.573, 19.102], [1.993, 9.912, 17.048], [7.835, 5.577, 21.284], [7.967, 6.963, 23.212], [1.845, 8.444, 23.14], [1.954, 9.924, 21.153], [4.045, -0.024, 17.022], [4.02, 1.345, 19.076], [6.05, 2.764, 19.058], [6.0, 4.096, 17.027], [3.91, 0.077, 21.197], [4.02, 1.348, 23.194], [6.001, 2.699, 23.146], [6.053, 4.018, 21.136], [4.046, 5.454, 16.871], [4.009, 6.956, 18.989], [5.998, 8.574, 18.829], [6.0, 9.925, 16.913], [4.18, 5.425, 21.08], [4.002, 6.963, 23.163], [6.132, 8.436, 23.272], [6.015, 9.881, 21.088], [7.943, 0.006, 25.158], [7.962, 1.33, 27.155], [1.934, 2.62, 27.07], [1.958, 4.053, 25.123], [0.073, 0.165, 29.251], [7.987, 1.385, 31.33], [1.998, 2.655, 31.468], [1.971, 4.033, 29.26], [7.95, 5.466, 25.062], [7.97, 6.956, 27.215], [1.986, 8.595, 27.196], [1.971, 9.905, 25.125], [7.842, 5.542, 29.425], [7.988, 6.962, 31.332], [1.833, 8.484, 31.237], [1.957, 9.937, 29.244], [4.046, -0.056, 25.11], [4.022, 1.335, 27.168], [6.059, 2.752, 27.163], [6.029, 4.042, 25.131], [3.902, 0.093, 29.322], [3.999, 1.38, 31.333], [5.996, 2.733, 31.268], [6.054, 3.997, 29.229], [4.032, 5.323, 25.173], [4.009, 6.962, 27.199], [5.996, 8.595, 27.015], [6.023, 9.931, 25.096], [4.177, 5.395, 29.276], [3.992, 6.997, 31.317], [6.153, 8.423, 31.416], [6.013, 9.902, 29.265]]}, "run_times": ["r²SCAN+rVV10 relaxation of a strained layer in VASP, 2 runs (4 to 32 atoms): 65 to 1,517 s each on 16 vCPUs (AMD EPYC, Intel Xeon).", "r²SCAN and HSE06 levels of a strained layer in VASP, 2 runs (4 to 32 atoms): 246 to 771 s each on 16 vCPUs (AMD EPYC, Intel Xeon).", "r²SCAN levels of a strained layer, without and with spin–orbit coupling, in VASP, 2 runs (4 to 32 atoms): 62 to 497 s each on 16 vCPUs (AMD EPYC, Intel Xeon).", "r²SCAN relaxation of the superlattice in VASP (128 atoms): 1,130 s on 60 vCPUs (Intel Xeon)."]}